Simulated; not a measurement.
{"formula": "In4Sn3O12", "space_group": "P1", "property": "point defect", "of": {"defect": "Sb on Sn's site", "site": ["Sn", "1a", 0.3968, 0.6902, 0.8627]}, "method": {"name": "HSE06 supercell at one k-point, with the atoms held where r²SCAN left them after a search in PBEsol, and corrected for its size", "program": "VASP 6.6.1, with our DFT code for the band gap and the permittivities, and pydefect 0.10.1 for the correction", "known_error": "Twenty donors' levels were 0.13 eV from measured ones on average, but the eight deeper than 0.1 eV were 0.3 off and the worst 1.2."}, "notes": ["Only the nearest neighbours are listed, so longer bonds may be left out.", "The remaining notes are on the crystal's structure and ground state.", "The gap of an oxide of Zn, Cd, In or tetravalent Sn in r²SCAN is often half the real one."], "caution": "Some of these results are doubtful; see the notes after them.", "values": {"host_band_gap_eV": 2.75, "stable_charges": [1, 0], "further_charges_may_be_stable": true, "transition_levels": [{"charges": "+1/0", "above_valence_band_eV": 2.75, "below_conduction_band_eV": 0.0, "kind": "shallow donor"}]}, "structure": {"cell": {"a": 6.184, "b": 6.242, "c": 6.273, "alpha": 99.47, "beta": 99.46, "gamma": 99.46}, "sites": [["In", "1a", 0, 0, 0], ["In", "1a", 0.0924, 0.5525, 0.2547], ["In", "1a", 0.5343, 0.2897, 0.18], ["In", "1a", 0.7058, 0.8153, 0.4666], ["Sn", "1a", 0.2558, 0.0831, 0.5444], ["Sn", "1a", 0.3968, 0.6902, 0.8627], ["Sn", "1a", 0.7922, 0.3746, 0.7243], ["O", "1a", 0.0781, 0.5859, 0.9063], ["O", "1a", 0.2159, 0.2647, 0.294], ["O", "1a", 0.3022, 0.7595, 0.5544], ["O", "1a", 0.3403, 0.0032, 0.9568], ["O", "1a", 0.4521, 0.373, 0.7511], ["O", "1a", 0.478, 0.6252, 0.1739], ["O", "1a", 0.574, 0.105, 0.4609], ["O", "1a", 0.7147, 0.7684, 0.8058], ["O", "1a", 0.8106, 0.2736, 0.0248], ["O", "1a", 0.8144, 0.4975, 0.4479], ["O", "1a", 0.9856, 0.1179, 0.6822], ["O", "1a", 0.9841, 0.8667, 0.2874]], "relaxed_in": "r²SCAN", "starting_structure": "a calculated one from the Materials Project"}, "ground_state": {"method": "r²SCAN", "program": "our DFT code", "energy_above_hull_meV_per_atom": 40, "magnetic_order": "none"}, "notes_on_the_results": {"notes": ["Charges from +1 to −1 were calculated, in a supercell of 76 atoms whose images lie 9.5 Å apart. There, at one mean-value k-point, away from Γ, VASP relaxed ten defect structures with PBEsol, and then, with r²SCAN, the best at each charge that the defect held. A relaxation stops, often at its first step in the second functional, once it is predicted to gain under 4 meV more in the first or 8 meV in the second, and that gain is counted. One that runs out of steps may have up to 50 meV left. The size correction (after Kumagai and Oba) uses a static permittivity of 15.9 to 19.7 by axis. Of three sites it is on the one that is lowest at a charge of +1, by 0.56 and 0.59 eV in PBEsol. Its other charges were started only there, and on another site its levels may differ.", "VASP then ran HSE06 on two of the defect's structures and on the perfect cell, with the atoms held. Those are the states that were stable in r²SCAN or might become so, and the hybrid hasn't tested any other charge. The valence-band top is the perfect cell's highest level, moved by r²SCAN's step from its k-point to the true top, and the gap of 2.7 eV is HSE06's by our DFT code. These values leave out spin–orbit coupling, which hardly changes the ground state's gap.", "As the Fermi level rises through the gap, the defect's charge goes from +1 to 0. (+1/0) is shallow: no deeper state of its electron was found, and a hydrogen-like model with a calculated band mass of 0.2 free-electron masses binds it by under 0.01 eV. No negative state was found to be stable in the gap.", "Counting from the valence-band top, the study from r²SCAN's energies, in the same gap, has (+1/0) shallow, under 0.01 eV from the conduction-band bottom by a hydrogen-like model.", "At a charge of +1, it has 6 O at 1.97 to 2.02 Å, where Sn had 6 O at 2.05 to 2.09 Å.", "In HSE06 some of the charge is in a band at a charge of 0, so that state is left out.", "At a charge of −1 the extra electrons spread widely from each of the search's usual starting structures that settled in PBEsol, whose conduction band lies too low. So four distorted starting structures were relaxed again at a k-point where that band lies 0.91 eV higher. None gave a settled structure with those electrons localised in the gap. A DX centre isn't ruled out.", "These further numbers aren't settled. A state at a charge of 0 isn't counted, since some of the charge is in a band. If it is counted, then by HSE06's own states, at +1 and 0, (+1/0) lies 0.84 eV inside the conduction band. The energy of so spread an electron depends on the cell. At its one k-point, the perfect crystal's lowest empty level lies 1.13 eV above the conduction-band bottom, and the electron gains up to 0.14 eV by exchange with itself.", "A shallow level's depth isn't the hybrid's own, since the model takes its mass and permittivity from the study in r²SCAN. HSE06 often makes so wide a gap too narrow, by a few tenths of an eV or, in the widest, by over 2 eV, so levels may lie further from one edge or both than is given, and one just inside the true gap may be missed.", "Another form of this crystal is 1 meV per atom lower, so this one may be unstable to a distortion that this supercell can't hold."]}, "run_times": {"this_property": ["Our DFT code, r²SCAN single point (19 atoms, 48 k-points): 17 s on 4 vCPUs (AMD EPYC).", "Our DFT code, HSE06 single point with band energies (19 atoms, 48 k-points, bands at 1 k-point): 2.6 min on 16 vCPUs (AMD EPYC).", "Our DFT code, r²SCAN single point with band energies (19 atoms, 100 k-points, bands at 4 k-points): 13 s on 16 vCPUs (AMD EPYC).", "Our DFT code, r²SCAN DFPT Γ-point phonons, permittivity and Born charges with their ground state (19 atoms, 75 k-points, further k-points of its own for the field's response): 5.1 min on 16 vCPUs (AMD EPYC).", "pydefect, finite-size charge corrections, 10 runs: 2 to 3 s each on 4 vCPUs, summing to 22 s.", "Its runs, timed or not, include those on the perfect crystal, and the semilocal search for the defect's structures."]}}